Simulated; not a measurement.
{"formula": "ZnInGaO4", "space_group": "R3m", "property": "point defect", "of": {"defect": "interstitial Na"}, "method": {"name": "r²SCAN supercell at one k-point, searched from several starting structures in PBEsol, corrected for its size, and set against HSE06's band edges, with the energies of the states that are stable or nearly so from a larger supercell of 175 atoms", "program": "VASP 6.6.1, with our DFT code for the band edges and the permittivity, and pydefect 0.10.1 for the correction", "known_error": "This sort of defect wasn't checked systematically, but donors' levels deeper than 0.1 eV were 0.4 eV from measured ones on average, and anion vacancies' 0.6 eV; formation energies were 0.5 eV off for Schottky and Frenkel pairs, nearly all in halides, and a like calculation of neutral oxygen vacancies was 0.8 eV off; those tests had no larger supercell."}, "notes": ["Charges from +1 to −1 were calculated, in a supercell of 63 atoms whose images lie 9.9 Å apart. There, at one mean-value k-point, away from Γ, VASP relaxed 20 defect structures with PBEsol, and then, with r²SCAN, the best at each charge that the defect held. A relaxation stops, often at its first step in the second functional, once it is predicted to gain under 4 meV more in the first or 8 meV in the second, and that gain is counted. One that runs out of steps may have up to 50 meV left. The size correction (after Kumagai and Oba) uses a static permittivity of 9.4 to 13.0 by axis.", "Only its likeliest places were calculated, so a lower one may have been missed. Only the nearest neighbours are listed, so longer bonds may be left out. HSE06 often makes so wide a gap too narrow, by a few tenths of an eV or, in the widest, by over 2 eV, so levels may lie further from one edge or both than is given, and one just inside the true gap may be missed. The edges' error also passes into the formation energies of charged states, and of those with a shallow or localised carrier.", "The remaining notes are on the crystal's structure and ground state.", "The gap of an oxide of Zn, Cd, In or tetravalent Sn in r²SCAN is often half the real one."], "structure": {"cell": {"a": 3.311, "c": 25.764}, "sites": [["Zn", "3a", 0, 0, 0], ["In", "3a", 0, 0, 0.2157], ["Ga", "3a", 0, 0, 0.4316], ["O", "3a", 0, 0, 0.0977], ["O", "3a", 0, 0, 0.3553], ["O", "3a", 0, 0, 0.5074], ["O", "3a", 0, 0, 0.9235]], "relaxed_in": "r²SCAN", "starting_structure": "a calculated one from the Materials Project"}, "values": {"host_band_gap_eV": 3.01, "stable_charges": [1, 0], "transition_levels": [{"charges": "+1/0", "above_valence_band_eV": 2.98, "below_conduction_band_eV": 0.03, "kind": "shallow donor"}], "formation_energy_with_fermi_level_at_valence_band_top_eV": {"+1": -1.04, "0": 1.94}, "formation_energy_with_fermi_level_in_mid_gap_eV": 0.46, "growth_for_these_energies": {"favours_the_defect": "most", "chemical_potentials_from_elements_at_0_K_eV": {"Na": -1.36}, "in_equilibrium_with": ["the phases into which the crystal would decompose, in its place", "solid In₂O₃ from the Materials Project", "solid InO from Alexandria", "solid NaInO₂ from the Materials Project"]}}, "ground_state": {"method": "r²SCAN", "program": "our DFT code", "energy_above_hull_meV_per_atom": 22, "magnetic_order": "none"}, "notes_on_the_results": {"notes": ["Aligned by the mean electrostatic potential, HSE06's valence-band top lies 0.96 eV below r²SCAN's, and its conduction-band bottom 0.29 eV above r²SCAN's, whose gap is 1.76 eV with the supercell's settings. Unless it is said below, a deep level stays put while those edges move, so its depth changes by that edge's shift.", "With r²SCAN, VASP also relaxed the states that are stable or nearly so in a larger supercell, of 175 atoms whose images lie 12.8 Å apart, and corrected them likewise. That changed their energies by −0.12 eV at +1. The results include those changes, while the structures and any other state's energy are the first cell's. Counting from the valence-band top, the first cell alone gave (+1/0) shallow, about 0.029 eV from the conduction-band bottom by a hydrogen-like model. A still larger cell might move the formation energy by up to as much again, either way.", "The level (+1/0) is shallow: no deeper state of its electron was found by a search that began in PBEsol, and a hydrogen-like model with a calculated band mass of 0.23 free-electron masses binds it by roughly 0.029 eV.", "At a charge of +1, it has 6 O at 2.15 to 2.37 Å and 3 Zn at 2.37 Å.", "These energies put the crystal 22 meV per atom above its competing phases of other formulas, which is within the functional's error, so it is taken as level with them, which narrows the chemical potentials' range or fixes them. From its element at 0 K, whatever else that would form, it costs 1.36 eV less.", "O₂ is taken as no richer than at 1000 K and 1 bar, and all else is at 0 K. With the Fermi level less than 1.04 eV above the valence-band top its energy is below zero, so it would form until it had pushed the Fermi level back.", "The functionals r²SCAN, HSE06 and DD-RSH-CAM agree that this defect can turn positive (a donor level), and that it is stable at a charge of +1 and 0. A level counts here however deep it is, and needn't dope the crystal. The one level that can be compared is (+1/0): r²SCAN, HSE06 and DD-RSH-CAM make it shallow by the same hydrogen-like model, and differ by under 1% of the gap. These results aren't independent: each hybrid starts from r²SCAN's structures and spins and tries no other charge, and r²SCAN takes HSE06's band edges.", "Across a series of dopants between the atoms in this crystal, r²SCAN, HSE06 and DD-RSH-CAM agree on the trend of the levels that all three give as values. Among 9 dopants, 10 pairs of those levels have the same charges and lie at least 5% of the gap apart in some functional, and all three put 10 of these pairs in the same order. That leaves out any level that one of them doesn't settle, on which they may agree less. On whether a dopant can turn positive, negative, both or neither anywhere in the gap, they agree for 8 of the 9 whose stable charges all three give."]}, "run_times": {"this_property": ["Our DFT code, r²SCAN single point (7 atoms, 121 k-points): 4 s on 4 vCPUs (AMD EPYC).", "Our DFT code, HSE06 single point with band energies (7 atoms, 121 k-points, bands at 3 k-points): 31 s on 16 vCPUs (AMD EPYC).", "Our DFT code, r²SCAN single point with band energies (7 atoms, 432 k-points, bands at 4 k-points): 5 s on 4 vCPUs (AMD EPYC).", "Our DFT code, r²SCAN DFPT Γ-point phonons, permittivity and Born charges with their ground state (7 atoms, 256 k-points, further k-points of its own for the field's response): 15 s on 16 vCPUs (AMD EPYC).", "pydefect, finite-size charge corrections, 21 runs: 2 to 4 s each on 4 vCPUs, summing to 50 s.", "Its runs, timed or not, include those on the perfect crystal, and any on an element, but not those behind its hull of competing phases."]}}